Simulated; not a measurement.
{"formula": "C12H17NO3S", "space_group": "P-1", "property": "relaxed structure and formation energy", "method": {"name": "r²SCAN+rVV10", "program": "dft", "known_error": "On molecular and organic crystals with hydrogen in our tests, none with a Hubbard U, it put 14 formation energies 0.1 eV per atom below their measured enthalpies, and made volumes 5% too small, on average. Its competing phases and elements may have used any of our builds. Put on one zero, their energies agreed within 0.13 meV per atom in nine of ten, but about one magnetic run in fifty ended in another state."}, "notes": ["The hull is built from a list of measured and predicted phases of these elements, in the same method. Most of those were relaxed by a learned potential and then loosely by DFT, which in a few left the potential's cell as it was.", "The formation energy leaves out zero-point energy, which matters with so much hydrogen.", "The cohesive energy is relative to free atoms, and not to free molecules.", "An organic compound can lie far above the hull and still keep, since its bonds change only over high barriers.", "The groups are judged by their atoms' distances, and leave out bonds to metals.", "A label such as C1 counts that element's sites, in the structure's order.", "The formation energy is relative to graphite, H₂ molecules, O₂ molecules, N₂ molecules and orthorhombic S₈.", "Our list of phases has no other structure of this formula, so none was compared.", "In a crystal of molecules, the gap in r²SCAN+rVV10 was typically 35 to 45% narrower than by G₀W₀ in our tests."], "values": {"formation_energy_eV_per_atom": -0.242, "energy_above_hull_meV_per_atom": 169, "cohesive_energy_eV_per_atom": 4.61, "band_gap_eV": 3.96, "gap_is_direct": false, "least_direct_gap_eV": 3.97, "density_g_per_cm3": 1.41, "volume_Å3_per_atom": 8.85, "magnetic_order": "none", "covalent_groups_of_non_metals_per_formula_unit": {"C12H17NO3S": 1}, "dimensions_of_bonding": 0, "is_polar": false, "nearest_neighbours_Å": {"C–H": 1.08, "C–O": 1.24, "C–N": 1.34, "C–C": 1.39, "O–S": 1.44}, "neighbours": {"C1, C2, C3, C4 and C6": "1 H at 1.08 Å and 2 C at 1.39 Å (C–C–C 119 to 120°)", "C5": "2 C at 1.39 Å (122° apart) and 1 S at 1.76 Å", "C7 and C8": "3 H at 1.09 Å and 1 C at 1.52 Å", "C9 and C11": "2 H at 1.09 Å (106 to 108° apart), 1 N at 1.46 Å and 1 C at 1.52 Å (N–C–C 112°)", "C10": "1 O at 1.24 Å, 1 N at 1.34 Å (O–C–N 122°) and 1 C at 1.52 Å", "C12": "2 H at 1.09 Å (111° apart), 1 C at 1.52 Å and 1 S at 1.80 Å (C–C–S 113°)", "H1, H2, H3, H4, H5, H6, H7, H8, H9, H10, H11, H12, H13, H14, H15, H16 and H17": "1 C at 1.08 to 1.09 Å", "O1 and O2": "1 S at 1.44 to 1.45 Å", "O3": "1 C at 1.24 Å", "N": "3 C (1 at 1.34 and 2 at 1.46 Å)", "S": "2 O at 1.44 and 1.45 Å (119° apart) and 2 C at 1.76 and 1.80 Å"}, "lowest_mixture_of_other_formulas": [{"formula": "C", "share_of_atoms": 0.301}, {"formula": "H2O", "space_group": "R-3", "share_of_atoms": 0.265, "formation_energy_eV_per_atom": -1.067, "structure_is_from": "the Materials Project"}, {"formula": "CH4", "space_group": "I-43m", "share_of_atoms": 0.257, "formation_energy_eV_per_atom": -0.258, "structure_is_from": "the Materials Project"}, {"formula": "(NH4)2S", "space_group": "Fm-3m", "share_of_atoms": 0.121, "formation_energy_eV_per_atom": -0.377, "structure_is_from": "OQMD"}, {"formula": "(NH4)2S5", "space_group": "P2_1/c", "share_of_atoms": 0.055, "formation_energy_eV_per_atom": -0.3, "structure_is_from": "the Materials Project"}], "energy_above_that_mixture_meV_per_atom": 169}, "structure": {"cell": {"a": 8.002, "b": 9.281, "c": 9.407, "alpha": 85.17, "beta": 72.47, "gamma": 64.83}, "sites": [["C", "2i", -0.0007, 0.3884, 0.207], ["C", "2i", -0.0027, 0.799, 0.5449], ["C", "2i", 0.1389, 0.2641, 0.4043], ["C", "2i", 0.1379, 0.3562, 0.2796], ["C", "2i", 0.1367, 0.6744, 0.74], ["C", "2i", 0.1363, 0.7689, 0.6169], ["C", "2i", 0.1792, 0.1516, 0.7919], ["C", "2i", 0.2675, 0.92, 0.124], ["C", "2i", 0.3972, 0.0951, 0.7402], ["C", "2i", 0.454, 0.331, 0.6818], ["C", "2i", 0.4805, 0.8084, 0.0903], ["C", "2i", 0.4819, 0.5469, 0.2844], ["H", "2i", -0.0049, 0.8724, 0.4489], ["H", "2i", -0.0033, 0.4619, 0.1113], ["H", "2i", 0.1096, 0.2552, 0.7323], ["H", "2i", 0.1202, 0.1853, 0.9111], ["H", "2i", 0.143, 0.0554, 0.7727], ["H", "2i", 0.1807, 0.8684, 0.2047], ["H", "2i", 0.2459, 0.2435, 0.4612], ["H", "2i", 0.223, 0.9379, 0.0229], ["H", "2i", 0.2462, 0.4022, 0.2381], ["H", "2i", 0.2363, 0.0354, 0.1712], ["H", "2i", 0.2446, 0.8156, 0.5788], ["H", "2i", 0.3774, 0.5896, 0.2208], ["H", "2i", 0.4261, 0.5002, 0.3898], ["H", "2i", 0.4299, 0.1441, 0.9931], ["H", "2i", 0.4534, 0.0693, 0.6196], ["H", "2i", 0.4669, -0.0141, 0.7932], ["H", "2i", 0.5117, 0.6936, 0.0433], ["O", "2i", 0.2577, 0.5785, 0.975], ["O", "2i", 0.387, 0.7506, 0.8021], ["O", "2i", 0.4035, 0.3423, 0.5679], ["N", "2i", 0.4546, 0.2142, 0.7765], ["S", "2i", 0.322, 0.6248, 0.8244]], "relaxed_in": "r²SCAN+rVV10", "before_relaxation": {"source": "a measured one from the Crystallography Open Database", "space_group": "P-1", "cell": {"a": 8.13, "b": 9.425, "c": 9.748, "alpha": 86.13, "beta": 73.38, "gamma": 66.46}, "sites": [["C", "2i", 0.0019, 0.3871, 0.2049], ["C", "2i", 0.0094, 0.7811, 0.5498], ["C", "2i", 0.1295, 0.275, 0.3982], ["C", "2i", 0.1368, 0.3554, 0.2759], ["C", "2i", 0.1381, 0.6672, 0.7412], ["C", "2i", 0.1452, 0.753, 0.6199], ["C", "2i", 0.1909, 0.1452, 0.7886], ["C", "2i", 0.2711, 0.9108, 0.1341], ["C", "2i", 0.3992, 0.0978, 0.7343], ["C", "2i", 0.4506, 0.3333, 0.6823], ["C", "2i", 0.4753, 0.8057, 0.1023], ["C", "2i", 0.492, 0.5413, 0.2829], ["H", "2i", 0.004, 0.844, 0.481], ["H", "2i", 0.005, 0.453, 0.118], ["H", "2i", 0.127, 0.233, 0.758], ["H", "2i", 0.14, 0.174, 0.885], ["H", "2i", 0.165, 0.062, 0.769], ["H", "2i", 0.198, 0.866, 0.205], ["H", "2i", 0.224, 0.24, 0.444], ["H", "2i", 0.229, 0.925, 0.052], ["H", "2i", 0.238, 0.377, 0.24], ["H", "2i", 0.241, 0.022, 0.174], ["H", "2i", 0.247, 0.783, 0.5791], ["H", "2i", 0.406, 0.5714, 0.2227], ["H", "2i", 0.4439, 0.501, 0.3702], ["H", "2i", 0.45, 0.1461, 0.9653], ["H", "2i", 0.458, 0.075, 0.6209], ["H", "2i", 0.463, 0.0065, 0.7796], ["H", "2i", 0.497, 0.7093, 0.0633], ["O", "2i", 0.2566, 0.5695, 0.9657], ["O", "2i", 0.3797, 0.7443, 0.8104], ["O", "2i", 0.4002, 0.3434, 0.5729], ["N", "2i", 0.4576, 0.2164, 0.7698], ["S", "2i", 0.3175, 0.6197, 0.8245]]}}, "measured": ["The calculation began from the structure of COD 2008013 (Acta Crystallographica C, 1998, doi:10.1107/S0108270198099119)."], "notes_on_the_results": {"notes": ["DFT reaches this structure both by itself and after a learned potential has taken the relaxation's first steps. No distortion of lower symmetry was looked for, except any that an order of spins or orbitals brings, so the crystal may be unstable against one.", "Its volume ends 8% smaller than in the measured structure from which it began. The calculation leaves out thermal and zero-point expansion.", "The strongest bonds, judged by their lengths, form separate C₁₂H₁₇O₃NS groups, and the shortest contact between those is H–H at 2.15 Å. Between atoms other than H it is C–O at 3.16 Å.", "No moments survive from a start with parallel spins.", "The band gap is indirect, from a point near k = (−0.07, 0.2, 0.43) to the zone-boundary point k = (0, 0.5, 0). The least direct gap lies at a point near k = (0.07, −0.38, 0.21). Here k is in the reciprocal axes of the conventional cell."]}, "run_times": {"relaxation_and_ground_state": ["The learned potential PET-MAD, first guess at the structure, which DFT may not use (68 atoms): 49 s on 4 vCPUs (AMD EPYC).", "r²SCAN+rVV10 single point, 2 runs (68 atoms, 18 k-points, spin-polarised): 13 s each on 16 vCPUs (AMD EPYC).", "r²SCAN+rVV10 relaxation, 3 runs (68 atoms): from 17 s (12 k-points, 9 steps) to 31 s (75 k-points, 2 steps) on 16 vCPUs (AMD EPYC), summing to 77 s.", "r²SCAN+rVV10 single point with band energies, 3 runs (68 atoms, 18 k-points): from 13 s (bands at 15 k-points) to 31 s (bands at 98 k-points) on 16 vCPUs (AMD EPYC), summing to 65 s.", "Together these used 48 vCPU-minutes."]}}